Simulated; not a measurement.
{"formula": "Ca3Au2", "space_group": "R-3", "property": "optical response and colour of a metal", "method": {"name": "r²SCAN", "program": "dft", "known_error": "In our tests on 21 metals, its reflectance near 633 nm missed the measured one by 4 percentage points in the median, but by 19 to 28 in copper, TiN and AuAl₂, and in an earlier test by 38 in VN."}, "notes": ["The spectrum is that of independent particles, without local fields or spin–orbit coupling. The free electrons' damping isn't calculated, but taken as 0.1 eV. The transitions between bands are smeared by 0.1 eV, and their lifetimes, which would smooth peaks and dips, are left out.", "A reflectance is a flat surface's at normal incidence, and the colour is that of its mirror reflection in daylight. They and ε are means over polarisations. The film is free-standing and has that mean ε, and the sunlight is AM1.5G. The sphere is far smaller than the wavelength, and a value for a range is a mean over photon energy.", "r²SCAN puts the filled d bands of Au too high, so any transitions from them begin too low, in a true metal by some tenths of an eV.", "The lowest plasmon is taken as the first energy at which ε₁ rises through zero with an ε₂ under 2, or under 5 if that zero is sharp. The strongest peak of energy loss can lie far higher. Over 8 eV ε₁ often grazes zero, so the plasmon can be many eV wide, and another zero could have counted. Its energy hasn't been tested against measurement."], "structure": {"cell": {"a": 9.066, "c": 17.496}, "sites": [["Ca", "3a", 0, 0, 0], ["Ca", "6c", 0, 0, 0.2007], ["Ca", "18f", 0.0073, 0.2579, 0.5935], ["Au", "18f", 0.0211, 0.6147, 0.5678]], "relaxed_in": "r²SCAN", "starting_structure": "a calculated one from the Open Quantum Materials Database"}, "values": {"unscreened_plasma_energy_of_free_electrons_eV": 2.96, "least_unscreened_plasma_energy_over_polarisations_eV": 2.82, "polarisation_of_plasmon_and_onset": "along c", "lowest_plasmon_eV": 8.01, "interband_onset_eV": null, "reflectance_percent": {"450 nm": 66, "550 nm": 71, "633 nm": 71, "650 nm": 71}, "permittivity_at_633_nm": {"ε1": -11, "ε2": 9.7}, "interband_ε2": {"0.5 eV": 62, "0.75 eV": 40, "1 eV": 34, "1.25 eV": 26, "1.5 eV": 18, "2 eV": 8.9, "3 eV": 2.1, "5 eV": 4.7}, "plasmonic_quality_−ε1/ε2_at_633_nm": 1.2, "colour_CIELAB": {"L*": 87, "a*": -1, "b*": 5, "C*": 5}, "sunlight_absorbed_by_an_opaque_piece_percent": 31, "daylight_through_a_10_nm_film_percent": 47, "width_of_hyperbolic_range_eV": 0.0, "absorption_of_a_small_sphere_in_water_um2_per_um3": {"400 to 700 nm": 55, "700 to 1350 nm": 5.2}, "mean_interband_ε2_from_800_to_2500_nm": 34}, "ground_state": {"method": "r²SCAN", "program": "dft", "energy_above_hull_meV_per_atom": 0, "magnetic_order": "none"}, "notes_on_the_results": {"notes": ["The free electrons' plasma energy is 2.96 eV (2.8 across c and 3.2 along c). The plasmon is given for light polarised along c, where the crystal conducts best. That polarisation's ε₁ first rises through zero at 3.70 eV, but with an ε₂ of 2.6 that is too damped to count as a plasmon. With such a loss a zero counts only if its width is under a fifth of its energy, and this one's width is 1.76 eV. The lowest zero that is sharp, or has little loss, is the plasmon at 8.01 eV.", "Up to 8 eV, the mean ε₂ of the transitions between bands has local peaks of 3.2 at 3.7 eV and 5.0 at 5.7 eV. For light polarised along c, the ε₂ of the transitions between bands is already over 1 at 0.3 eV, the lowest energy that is looked at, so no onset is given. A clear window, in which it stays under 1 just above the plasmon, is looked for only where the plasmon lies under 5 eV.", "At 633 nm, depending on the polarisation, it reflects 72% across c and 69% along c, a contrast of 3 points.", "Between 0.5 and 5 eV, a small sphere of it in water absorbs with its most prominent peak at 2.93 eV, where its cross-section for each volume is 125 μm² per μm³ and ε is −2.7 + 2.1i for the polarisation that absorbs most. The sphere's plasmon needs ε₁ near −3.5 and a small ε₂.", "From 3.30 eV to 3.69 eV, ε₁ is negative for one polarisation and positive for another, and that is the widest of several such stretches. But to count as hyperbolic it has to be larger in size than ε₂ in both, and no such range is 0.05 eV wide. Within that stretch it comes nearest at 3.44 eV, where ε is 0.44 + 3.0i across c and −0.47 + 2.3i along c."]}, "run_times": {"this_property": ["r²SCAN single point with independent-particle optics (15 atoms, 162 k-points, 262 bands, k·p interpolation between the k-points): 95 s on 16 vCPUs (AMD EPYC)."]}}